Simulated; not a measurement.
{"formula": "HfTa2Fe3", "space_group": "P4/mmm", "property": "magnetocrystalline anisotropy and orbital moments", "method": {"name": "r²SCAN with spin–orbit coupling, in the projected form, by second variation, summed by tetrahedra", "program": "dft", "known_error": "On 20 ferromagnetic metals in our tests, given their measured structures and orders, it had the measured easy direction for 16 and the anisotropy constant within a factor of two for 10, but another order can reverse its sign. r²SCAN has no unique form for spins that can tilt. On 60 random magnets with small cells, in the DFT code but with smearing, older PAW data and coarser k-meshes, the spin–orbit part in its multicollinear form, which we trust less, differed from the projected form's by a median of 21%, and had the other sign for 6. In the projected form, second variation came within 10% of self-consistent runs for 56 of the 58 of those that had both."}, "notes": ["In the calculated order, spins are opposed in all of the Fe1–Fe2 pairs at 2.95 Å and in none of the Fe1–Fe1 pairs at 3.08 Å. An element's sites are numbered as they come in the structure. The real crystal's pattern can be another.", "With so heavy an element, second variation can be a third off a self-consistent result.", "The anisotropy is for 0 K, and includes the dipolar energy. We haven't tested the orbital moments against measurements.", "The remaining notes are on the crystal's structure and ground state.", "r²SCAN puts the magnetic metals Cr, Fe and Co too low in energy beside many of their compounds, so one that has been made can seem unstable, most of all where that element is among its competing phases.", "r²SCAN can give a metal moments that are too large, or that the real one lacks, and can choose the wrong order."], "caution": "The crystal's structure or ground state is in some doubt; see the notes after the results.", "structure": {"cell": {"a": 3.079, "c": 9.362}, "sites": [["Hf", "1a", 0, 0, 0], ["Ta", "2g", 0, 0, 0.3365], ["Fe", "1d", 0.5, 0.5, 0.5], ["Fe", "2h", 0.5, 0.5, 0.1852]], "relaxed_in": "r²SCAN", "starting_structure": "a calculated one from the Alexandria database"}, "values": {"anisotropy_constant_MJ_per_m3": 8.83, "anisotropy_energy_meV_per_magnetic_atom": 1.6, "easy_axis": "c", "direction_is_clear_of_the_k_point_error": true, "spin_magnetisation_T": 0.17, "orbital_moments_μB": {"spins along c": {"Hf": -0.04, "Ta": -0.014, "Fe1": 0.038, "Fe2": 0.031}, "spins along a": {"Hf": -0.022, "Ta": -0.004, "Fe1": 0.031, "Fe2": 0.035}}}, "ground_state": {"method": "r²SCAN", "program": "dft", "energy_above_hull_meV_per_atom": 85, "magnetic_order": "ferrimagnetic", "kind_of_order_is_decided_in_this_method": false}, "notes_on_the_results": {"notes": ["Spin–orbit coupling is added to the collinear state by second variation. In r²SCAN the spin moments within atomic spheres are Hf −0.25, Fe1 −1.41, Fe2 1.61 μB.", "The easy axis is c. Spins at right angles to it, along a, cost 1.63 meV per magnetic atom more, so K = 8.83 MJ/m³, to within about 0.31 from the k-points and how they are summed.", "In meV per magnetic atom, the energy along a less that along c is made of +1.55 from spin–orbit coupling in second variation with smearing, +0.10 from removing the smearing and −0.02 from the dipolar fields between the atoms (without a sample's shape). Half the change in each element's spin–orbit energy is Hf +0.20, Ta +1.13, Fe −0.06. That splits what two elements cause together equally between them, and would add up to the first part if second order were exact.", "Orbital moments are means over a site's atoms, projected on orthogonalised (Löwdin) atomic orbitals, in second variation, and positive where parallel to the atom's spin.", "The anisotropy field 2|K|/M would be 132.9 T and the hardness 19.95, but no field, magnetic hardness or energy product is given as a value where μ₀M is under 0.2 T.", "The dipolar part is summed over the spin density of the run without spin–orbit coupling. It leaves out each atom's field on itself, taking an atom to be all the points that lie nearest to it.", "In its projected form, r²SCAN sees the spin density only along the direction that is being tested, so a tilt of the spins away from that direction has no exchange field.", "The finest k-mesh has 3,456 points. The directions' energies are summed on it by tetrahedra, which have no smearing but converge more slowly with the k-mesh. The density, the spin and orbital moments and the elements' shares have a Gaussian smearing of 0.1 eV. The PAW data and the cutoff, of 561 eV, are the defaults of the DFT code.", "The remaining notes are on the crystal's structure and ground state.", "The magnetic order is undecided, since the lowest states are too close to rank with confidence."]}, "run_times": {"this_property": ["r²SCAN single point (6 atoms, 432 k-points, spin-polarised): 17 s on 4 vCPUs (Intel Xeon).", "NumPy and SciPy, dipolar sum over the spin density: 3 s on 4 vCPUs (Intel Xeon).", "r²SCAN single point with force-theorem magnetic anisotropy, continued from the converged state (6 atoms, 432 k-points, 3,456-point k-mesh for the non-self-consistent bands, spin-polarised): 3.0 min on 4 vCPUs (Intel Xeon).", "Together these used 13 vCPU-minutes."]}}